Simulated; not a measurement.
{"material": "amorphous Ta₄₁Zr₂₉Hf₂₄Y₆ oxide", "family": "amorphous high-κ oxides", "design": {"base": "Ta", "second": "Zr", "second_percent": 29, "third": "Y", "third_percent": 6, "fourth": "Hf", "fourth_percent": 24, "nitrogen": 0}, "nominal_atomic_percent": {"Hf": 7.56, "O": 68.5, "Ta": 12.91, "Y": 1.89, "Zr": 9.13}, "method": "The learned potential PET-MAD-S 1.6 cooled 6 melts of about 100 atoms (starting temperature 4200 to 4500 K) at 93 to 99 K/ps, with its pressure corrected to DFT's, to 45% of their starting temperature, and then to 300 K in a few ps. r²SCAN+rVV10 then relaxed each glass's atoms and volume at 0 K. Springs kept the hot anions from pairing. So fast a quench leaves more disorder than a real glass has, and the composition may really crystallise or unmix. VASP then calculated the cells in r²SCAN+rVV10 at one k-point, without spin. A cell counts as relaxed if no force is over 0.15 eV/Å. A learned potential proposes how the ions follow a strain or a field, and directions in which it slides are pinned. That can leave one cell's modulus a fifth too high. The moduli are Voigt's averages, an upper bound. Neighbours are counted within 1.32 times the cation's usual distance to its three nearest anions, and their means are over the cations. The mean bond length averages each kind of bond's median. The formation energy is from the elements' crystals and molecules, whose runs had their own cutoff and k-meshes, with no correction. The electrons' responses are plain r²SCAN's. The spectrum is of independent electrons on a finer mesh, with the empty bands raised by HSE06's shift. Tauc's line is fitted where α is 30,000 to 200,000 per cm, and no gap is given where it ends well below the cells' lowest transitions. The index is at 633 nm, from ε∞ in a finite field, with that spectrum's dispersion.", "check_against_measurements": {"summary": "Against measurements on dense films and bulk glasses of oxides and oxynitrides, this method's mean error, and its root-mean-square error in a change, were: density 1% low and 5% (45 cases); Young's modulus 18% low and 21% (29 cases); index 1% high and 3% (34 cases); dielectric constant κ 3% low and 37% (76 cases); Tauc gap 13% low and 23% (31 cases, and 1 with no value). Over amorphous materials of all sorts, they were 1% high and 2% for 50 bond lengths, and 1% high and 13% for 53 coordination numbers. No formation energy or thermal conductivity was compared.", "properties": {"density": {"bar": "met", "least_change_taken_as_resolved": "12%"}, "Young's modulus": {"bar": "missed, with an error in a change of 21% (23% among films), against a bar of 11% and 64% for predicting no change", "least_change_taken_as_resolved": "26%"}, "refractive index": {"bar": "missed, with an error in a change of 4.1% among films, against a bar of 3.5% and 19% for predicting no change", "least_change_taken_as_resolved": "7%"}, "dielectric constant κ": {"bar": "missed, with an error in a change of 37% (45% among films), against a bar of 15% and 90% for predicting no change", "least_change_taken_as_resolved": "57%"}, "Tauc gap": {"bar": "missed, with an error in a change of 23%, against a bar of 9% and 39% for predicting no change", "least_change_taken_as_resolved": "26%"}, "mean bond length": {"bar": "missed, with an error in a change of 2.7% among films, against a bar of 2% and 22% for predicting no change", "least_change_taken_as_resolved": "4%"}, "mean coordination number": {"bar": "missed, with an error in a change of 13% (15% among films), against a bar of 10% and 69% for predicting no change", "least_change_taken_as_resolved": "17%"}}}, "density_g_per_cm3": {"mean": 7.599, "standard_error": 0.051, "cells": 6}, "youngs_modulus_gpa": {"mean": 126.53, "standard_error": 5.415, "cells": 6}, "refractive_index": {"mean": 2.147, "standard_error": 0.012, "cells": 4}, "static_dielectric_constant": {"mean": 21.34, "standard_error": 0.806, "cells": 4}, "tauc_gap_ev": {"mean": 4.803, "standard_error": 0.099, "cells": 4}, "mean_coordination": {"mean": 6.333, "standard_error": 0.022, "cells": 6}, "mean_bond_length_angstrom": {"mean": 2.088, "standard_error": 0.003, "cells": 6}, "formation_energy_ev_per_atom": {"mean": -3.416, "standard_error": 0.006, "cells": 6}, "reuss_lower_bound_on_youngs_modulus_gpa": 111.254, "neighbours": {"Hf": {"O": {"number": 6.543, "median_distance_angstrom": 2.117}}, "O": {"Hf": {"number": 0.732, "median_distance_angstrom": 2.117}, "Ta": {"number": 1.112, "median_distance_angstrom": 1.989}, "Y": {"number": 0.192, "median_distance_angstrom": 2.32}, "Zr": {"number": 0.876, "median_distance_angstrom": 2.138}}, "Ta": {"O": {"number": 5.935, "median_distance_angstrom": 1.989}}, "Y": {"O": {"number": 7.182, "median_distance_angstrom": 2.32}}, "Zr": {"O": {"number": 6.545, "median_distance_angstrom": 2.138}}}, "spectrum": {"note": "Near and below the gap it includes the defect states that so fast a quench leaves.", "photon_energy_ev": [3.8, 4.3, 4.8, 5.3, 5.8, 6.3, 6.8, 7.3, 7.8], "epsilon_2": [0.0, 0.001, 0.043, 0.467, 1.648, 3.463, 4.859, 5.358, 5.43]}, "notes_on_the_results": {"remarks": ["HSE06's highest filled and lowest empty levels at Γ, which may be a defect's, lie 4.96, 4.41, 4.85, 4.78 eV apart in the cells. It puts the six levels on each side of the gap 1.09 eV further apart, on average, than r²SCAN does.", "Tauc's line is fitted to the cells' mean r²SCAN spectrum of independent electrons, raised by that much, where α is 30,000 to 200,000 cm⁻¹. α first reaches 10,000 cm⁻¹ at 5.00 eV and 100,000 cm⁻¹ at 5.60 eV.", "The cells' own indices are 2.131, 2.178, 2.153, 2.128, and those cells' mean density is 7.619 g/cm³."]}, "run_times": ["melt and quench on the learned potential PET-MAD-S 1.6 (with VASP's single points, to correct its pressure), 6 runs (98 to 102 atoms): 6,001 to 6,457 s each on 4 vCPUs (AMD EPYC).", "r²SCAN+rVV10 relaxation in VASP, 6 runs (98 to 102 atoms): 452 to 2,292 s each on 16 vCPUs (AMD EPYC).", "r²SCAN response to a field in VASP, 4 runs (98 to 102 atoms): 874 to 2,245 s each on 16 vCPUs (AMD EPYC, Intel Xeon).", "r²SCAN+rVV10 force constants in VASP, 4 runs (98 to 102 atoms): 384 to 741 s each on 16 vCPUs (AMD EPYC, Intel Xeon).", "r²SCAN+rVV10 elastic constants in VASP, 6 runs (98 to 102 atoms): 531 to 1,537 s each on 16 vCPUs (AMD EPYC).", "HSE06 levels in VASP, 4 runs (98 to 102 atoms): 188 to 334 s each on 16 vCPUs (AMD EPYC, Intel Xeon).", "r²SCAN optical spectrum in VASP, 4 runs (98 to 102 atoms): 578 to 980 s each on 16 vCPUs (AMD EPYC, Intel Xeon)."]}